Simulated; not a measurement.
{"series": "Binding of CN⁻, to give M(I) with 2 × cyanide, at a net charge of −1", "what_changes": "the element M", "about": "These values are gathered from the members' own records, and the series may have further members that aren't given here. A pair of members is compared in the methods that have both. The methods disagree on it if two put it in opposite orders, each by more than any stated margin, and it's otherwise too close to tell if one is within that margin. Signs are counted likewise. A percentage is null where the mean size is within the margin. Agreement between methods doesn't show that they're right.", "quantities": [{"quantity": "log₁₀ K of binding, with 12 outer waters", "methods_and_checks": ["Single points in def2-TZVPD and SMD water, with any CCSD(T) in a local approximation (DLPNO) and near its basis limit, on B3LYP-D4's structures and vibrations of the lowest forms that a learned potential proposed, at 25 °C. Any CCSD(T) has ωB97M-V's outer waters. All methods share their arrangements, which scatter by about 6 kJ/mol a solute, so small differences between members may be chance. Against 553 binding constants that were measured, or follow from measured constants, ωB97M-V's values with 12 outer waters were 2.5 powers of ten off on average (50% of their mean size), with a mean error of +1.8. The other methods' average misses were: PBE0-D3(BJ) 3.3, r²SCAN-D4 2.9, CCSD(T) 2.5 (on 131). Between like-charged cases that differ only in the ion or the ligand, the 2741 changes were off by 67% of their measured mean size, and 92% of the 1754 of a power of ten or more had the right sign. Within one oxidation state, the 2708 changes were off by 67% of their measured mean size, and 92% of the 1736 of a power of ten or more had the right sign. The check of ωB97M-V, whose marks were 2 powers of ten, 50% and 85%, was missed."], "members": [{"member": "Cu", "note": "[Cu(CN)(H₂O)₃] + CN⁻ ⇌ [Cu(CN)₂(H₂O)₂]⁻ + H₂O.", "ωB97M-V": 12.0, "PBE0-D3(BJ)": 13.2, "r²SCAN-D4": 13.4}, {"member": "Ag", "note": "[Ag(CN)(H₂O)] + CN⁻ ⇌ [Ag(CN)₂]⁻ + H₂O.", "ωB97M-V": 10.0, "PBE0-D3(BJ)": 11.1, "r²SCAN-D4": 10.1}], "agreement": {"margin": 0.5, "all methods": {"on_each_member's_sign": {"agree": 2, "disagree": 0}, "on_each_pair's_order": {"agree": 1, "disagree": 0}}, "PBE0-D3(BJ) against ωB97M-V": {"on_each_member's_sign": {"agree": 2, "disagree": 0}, "on_each_pair's_order": {"agree": 1, "disagree": 0}, "mean_difference": 1.15, "mean_absolute_difference_as_percent_of_the_mean_size": 10.5, "mean_absolute_difference_in_changes_between_members_as_percent_of_their_mean_size": 5.0}, "r²SCAN-D4 against ωB97M-V": {"on_each_member's_sign": {"agree": 2, "disagree": 0}, "on_each_pair's_order": {"agree": 1, "disagree": 0}, "mean_difference": 0.75, "mean_absolute_difference_as_percent_of_the_mean_size": 6.8, "mean_absolute_difference_in_changes_between_members_as_percent_of_their_mean_size": 65.0}}}, {"quantity": "log₁₀ K of binding, with no outer waters", "methods_and_checks": ["Single points in def2-TZVPD and SMD water, with any CCSD(T) in a local approximation (DLPNO) and near its basis limit, on B3LYP-D4's structures and vibrations of the lowest forms that a learned potential proposed, at 25 °C. Each species' form was chosen by ωB97M-V, allowing for outer waters, and so needn't be its lowest without them, or in another method. Against 553 binding constants that were measured, or follow from measured constants, ωB97M-V's values with no outer waters were 9.3 powers of ten off on average (185% of their mean size), with a mean error of +9.3. The other methods' average misses were: PBE0-D3(BJ) 10.0, r²SCAN-D4 10.1, LC-ωPBE-D3(BJ) 10.4, CCSD(T) 9.1 (on 188). Between like-charged cases that differ only in the ion or the ligand, the 2741 changes were off by 121% of their measured mean size, and 93% of the 1754 of a power of ten or more had the right sign. Within one oxidation state, the 2708 changes were off by 120% of their measured mean size, and 93% of the 1736 of a power of ten or more had the right sign. The check of ωB97M-V, whose marks were 2 powers of ten, 50% and 85%, was missed."], "members": [{"member": "Cu", "note": "[Cu(CN)(H₂O)₃] + CN⁻ ⇌ [Cu(CN)₂(H₂O)]⁻ + 2 H₂O.", "ωB97M-V": 15.3, "PBE0-D3(BJ)": 17.5, "r²SCAN-D4": 16.7, "LC-ωPBE-D3(BJ)": 17.6, "CCSD(T)": 18.1}, {"member": "Ag", "note": "[Ag(CN)(H₂O)₂] + CN⁻ ⇌ [Ag(CN)₂]⁻ + 2 H₂O.", "ωB97M-V": 15.9, "PBE0-D3(BJ)": 18.5, "r²SCAN-D4": 17.7, "LC-ωPBE-D3(BJ)": 18.1, "CCSD(T)": 17.8}], "agreement": {"margin": 0.5, "all methods": {"on_each_member's_sign": {"agree": 2, "disagree": 0}, "on_each_pair's_order": {"agree": 0, "disagree": 0, "too_close_to_tell": 1}}, "PBE0-D3(BJ) against ωB97M-V": {"on_each_member's_sign": {"agree": 2, "disagree": 0}, "on_each_pair's_order": {"agree": 1, "disagree": 0}, "mean_difference": 2.4, "mean_absolute_difference_as_percent_of_the_mean_size": 15.4, "mean_absolute_difference_in_changes_between_members_as_percent_of_their_mean_size": 66.7}, "r²SCAN-D4 against ωB97M-V": {"on_each_member's_sign": {"agree": 2, "disagree": 0}, "on_each_pair's_order": {"agree": 1, "disagree": 0}, "mean_difference": 1.6, "mean_absolute_difference_as_percent_of_the_mean_size": 10.3, "mean_absolute_difference_in_changes_between_members_as_percent_of_their_mean_size": 66.7}, "LC-ωPBE-D3(BJ) against ωB97M-V": {"on_each_member's_sign": {"agree": 2, "disagree": 0}, "on_each_pair's_order": {"agree": 0, "disagree": 0, "too_close_to_tell": 1}, "mean_difference": 2.25, "mean_absolute_difference_as_percent_of_the_mean_size": 14.4, "mean_absolute_difference_in_changes_between_members_as_percent_of_their_mean_size": 16.7}, "CCSD(T) against ωB97M-V": {"on_each_member's_sign": {"agree": 2, "disagree": 0}, "on_each_pair's_order": {"agree": 0, "disagree": 0, "too_close_to_tell": 1}, "mean_difference": 2.35, "mean_absolute_difference_as_percent_of_the_mean_size": 15.1, "mean_absolute_difference_in_changes_between_members_as_percent_of_their_mean_size": 150.0}}}, {"quantity": "the product's shortest bond from the centre to that ligand, in Å", "methods_and_checks": ["B3LYP-D4 in C-PCM water, with no outer waters. Each species' form was chosen by ωB97M-V, allowing for outer waters, and so needn't be its lowest without them, or in another method."], "members": [{"member": "Cu", "note": "In [Cu(CN)₂(H₂O)]⁻.", "B3LYP-D4": 1.908}, {"member": "Ag", "note": "In [Ag(CN)₂]⁻.", "B3LYP-D4": 2.062}]}]}